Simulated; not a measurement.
{"material": "amorphous Ge₅Te₈₀Se₁₅", "nominal_atomic_percent": {"Ge": 5.0, "Se": 15.0, "Te": 80.0}, "how_its_cells_were_made": "A learned potential (a NEP) cooled 6 melts of about 100 atoms (starting temperature 1200 K) at 0.7 K/ps, under 0.3 GPa, and another, PET-MAD, annealed them. VASP, in r²SCAN+rVV10 without spin, then relaxed each glass's atoms and volume at 0 K. The melts were cooled under a load, which was chosen to bring six trial glasses near their measured densities. So fast a quench leaves more disorder than a real glass has, and the composition may really crystallise or unmix.", "cell": "Number 1 of 6. One cell's values scatter about the glass's.", "atoms_in_the_cell": {"Ge": 5, "Se": 15, "Te": 80}, "structure": {"method": "A learned potential's quench, last relaxed in r²SCAN+rVV10 by our DFT code.", "cubic_cell_side_angstrom": 15.272, "positions_angstrom": {"Ge": [[13.28, 0.15, 11.65], [0.02, 6.37, 14.13], [14.38, 14.72, 14.52], [14.35, 8.45, 1.04], [13.7, 6.58, 10.76]], "Se": [[12.44, 13.96, 13.37], [11.05, 11.07, 6.92], [1.27, 7.86, 0.25], [13.51, 14.38, 9.59], [14.42, 7.86, 3.38], [0.63, 12.91, 14.94], [15.18, 3.1, 10.81], [0.58, 11.45, 2.83], [13.1, 6.98, 14.91], [11.63, 3.85, 0.41], [13.35, 10.59, 0.79], [0.6, 6.83, 11.9], [0.1, 0.65, 12.71], [15.09, 4.08, 14.83], [2.89, 0.82, 9.58]], "Te": [[9.93, 10.37, 2.44], [1.57, 13.05, 10.6], [10.82, 1.54, 15.0], [3.93, 11.29, 4.59], [2.85, 14.16, 14.7], [6.39, 8.9, 5.96], [6.49, 12.73, 1.76], [2.62, 13.52, 5.79], [3.82, 13.21, 12.17], [4.64, 12.42, 9.1], [3.64, 5.7, 13.33], [0.98, 11.84, 7.17], [2.03, 2.87, 14.89], [2.48, 3.06, 10.8], [13.69, 0.85, 1.34], [5.65, 4.86, 15.07], [1.09, 7.61, 7.04], [5.85, 3.01, 8.9], [9.33, 7.95, 8.51], [6.15, 11.21, 14.05], [13.85, 13.54, 6.1], [8.99, 1.12, 1.85], [6.62, 8.89, 9.07], [13.4, 12.24, 3.7], [3.22, 10.21, 8.19], [4.32, 5.54, 2.16], [10.48, 6.89, 12.62], [8.31, 4.37, 5.38], [5.81, 8.67, 3.2], [12.29, 7.29, 7.24], [13.86, 10.58, 12.51], [9.42, 1.49, 10.76], [9.56, 5.22, 15.1], [2.05, 5.64, 8.79], [10.66, 12.96, 10.49], [8.66, 13.94, 13.66], [0.93, 10.32, 11.01], [5.02, 2.16, 5.6], [10.97, 9.79, 15.21], [0.43, 5.51, 3.07], [6.29, 14.97, 14.66], [10.63, 13.88, 3.95], [11.71, 2.46, 7.13], [14.29, 0.97, 5.05], [11.71, 10.3, 10.87], [2.71, 6.14, 4.83], [7.96, 2.89, 12.83], [2.64, 3.22, 2.3], [2.47, 2.94, 6.1], [10.66, 2.9, 4.64], [10.07, 7.92, 3.79], [1.73, 9.5, 3.98], [8.08, 14.84, 7.37], [5.14, 6.08, 8.88], [9.82, 13.39, 1.3], [7.89, 6.95, 2.43], [4.88, 0.92, 3.08], [9.23, 11.88, 5.33], [7.31, 11.62, 8.3], [6.65, 14.23, 4.11], [4.43, 8.22, 12.5], [1.23, 0.86, 7.57], [5.55, 6.2, 6.16], [13.82, 4.13, 4.49], [5.59, 1.48, 12.56], [14.56, 4.7, 8.88], [8.5, 3.45, 8.05], [3.84, 9.86, 14.74], [14.21, 8.59, 8.91], [12.01, 2.45, 11.7], [10.85, 15.11, 8.18], [8.02, 12.4, 11.12], [8.07, 3.79, 2.03], [7.72, 7.53, 12.67], [0.68, 0.29, 2.95], [9.49, 5.74, 10.12], [12.61, 9.56, 5.54], [6.73, 0.31, 9.66], [7.76, 9.08, 14.96], [3.63, 12.4, 1.94]]}}, "density": {"method": "The volume that VASP's r²SCAN+rVV10 gave after the learned potential's quench.", "known_error": "It was about 4% under the measured density in 32 chalcogenide glasses and films.", "g_per_cm3": 5.48}, "thermal_conductivity": {"method": "Calculated by the harmonic theory of Allen and Feldman, in r²SCAN+rVV10 without spin, by our plane-wave PAW DFT code. That relaxed the cell's atoms again at its volume, to 0.003 eV/Å, and found its force constants by perturbation theory, at 300 eV and Γ. They were interpolated to 4×4×4 wavevectors. The long-ranged forces of the Born charges are left out in this cell, where the filled and empty levels at that k-point, which may be a defect's, lie within 0.5 eV, and the levels there are smeared by 0.05 eV. A mode's diffusivity sums its couplings to the others by the heat flux, and we gave that sum's delta function a Gaussian's standard deviation of 0.27 meV, which is four spacings of the lower half of the modes. The modes have Bose–Einstein statistics, and the structure is frozen at every temperature. Anharmonicity, the long free paths of sound waves, any electrons' heat and a film's interfaces are left out.", "known_error": "It usually reads low, and it failed its check on changes. For about 35 chalcogenide glasses and films at room temperature, it gave a median of about 0.75 of the measured value, and 0.6 to 1.15 for eight in ten. Most bulk selenides read about 0.7, as did Ge₂Sb₂Te₅, the best-measured film, while one laboratory's films and two Te-rich glasses mostly read high. It followed the changes among bulk Ge–Ga–Se glasses, but among like tellurides it did worse than assuming none. Other temperatures are unchecked, and many such glasses soften or crystallise below 600 K.", "at_300_k_w_per_m_k": 0.134, "along_x_y_and_z_at_300_k_w_per_m_k": [0.131, 0.134, 0.136], "by_temperature_w_per_m_k": {"100 K": 0.127, "150 K": 0.131, "200 K": 0.133, "250 K": 0.133, "300 K": 0.134, "400 K": 0.134, "500 K": 0.134, "600 K": 0.134}, "notes_on_the_results": {"cautions": ["It had an imaginary mode of 8.9 cm⁻¹ at Γ, and was pushed along that and relaxed again."]}}, "run_times": ["r²SCAN+rVV10 relaxation, perturbation theory and Allen–Feldman sums in our DFT code (100 atoms): 6,562 s on 16 vCPUs (AMD EPYC)."]}